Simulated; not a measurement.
{"formula": "Hf3Cu", "space_group": "P4/mmm", "property": "orbital make-up of the electronic states", "method": {"name": "r²SCAN, with Löwdin's projections of the states", "program": "our DFT code", "known_error": "In our tests on 61 crystals, our DFT code and VASP agreed within 0.05 eV on a centre and 1 point on a share nine times in ten, but another choice of orbitals often changes a share by 10 to 60% of itself, and typically moves a centre by 0.1 eV, or by 0.3 for an early metal's d and 0.7 for a metal's p."}, "notes": ["Our DFT code projects the states on free atoms' orbitals, made orthogonal by Löwdin's method, and our own script averages over energy, so counts and shares are approximate.", "A shell's centre is the mean energy of the middle 80% of its filled states, over all its element's atoms, and its marks are the means around their 10% and 90% points. Its count includes its share of the bonds, so a formally empty shell has one too.", "Energies are from the Fermi level, and states are counted down to −12 eV, or −17 for Hf 5d. A shell may have gaps between its marks, so its centre is a mean and needn't be a level. Weight in a distant band can pull a mark far out, and the centre too.", "Densities of states are of both spins, and are converged to about 5%, except beside narrow peaks and in dips. Those at the Fermi level are averaged over about 0.1 eV, so beside a steep edge they take in its tail.", "The rest of the states lies in shells that aren't named, such as most elements' outer s, or in no orbital, as between the atoms. Most metals' empty p shells aren't projected on, so their neighbours' counts and shares take in part of that weight.", "These states are calculated without spin–orbit coupling, which would split Hf 5d."], "structure": {"cell": {"a": 3.147, "c": 7.848}, "sites": [["Hf", "1a", 0, 0, 0], ["Hf", "2h", 0.5, 0.5, 0.2791], ["Cu", "1b", 0, 0, 0.5]], "relaxed_in": "r²SCAN", "starting_structure": "a calculated one from the Alexandria database"}, "values": {"filled_shells": {"Hf 5d": {"electrons_per_atom": 3.1, "centre_eV": -1.73, "lower_mark_eV": -4.1, "upper_mark_eV": -0.3}, "Cu 3d": {"electrons_per_atom": 9.6, "centre_eV": -3.58, "lower_mark_eV": -4.2, "upper_mark_eV": -2.6}}, "states_at_the_fermi_level_per_eV_per_atom": 0.69, "mean_states_per_eV_per_atom_in_ranges_from_the_fermi_level": {"−1.5 to 0 eV": 0.96, "−0.3 to 0 eV": 0.77, "0 to 0.3 eV": 0.89, "0 to 1.5 eV": 0.81}, "shares_at_the_fermi_level_percent": {"Hf 5d": 71, "Cu 3d": 3, "the rest": 26}, "states_at_the_fermi_level_per_eV_per_atom_of_its_element": {"Hf 5d": 0.65, "Cu 3d": 0.088}}, "ground_state": {"method": "r²SCAN", "program": "our DFT code", "energy_above_hull_meV_per_atom": 41, "magnetic_order": "none"}, "notes_on_the_results": {"notes": ["Within 1.5 eV of the Fermi level the density of states, per eV and atom and averaged over about 0.1 eV, is highest (1.39) at −1.00 eV. It stays above half of that from −1.88 to −0.12 eV, which reaches beyond those 1.5 eV. Within 1.5 eV of the Fermi level it is lowest (0.63) at −0.05 eV."]}, "run_times": {"this_property": ["Our DFT code, r²SCAN single point with density of states (4 atoms, 605 k-points, 3,969-point k-mesh for the density of states): 40 s on 4 vCPUs (Intel Xeon)."]}}